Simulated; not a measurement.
{"formula": "Na2YSbTe4", "space_group": "P2/m", "property": "orbital make-up of the electronic states", "method": {"name": "r²SCAN+rVV10, with Löwdin's projections of the states", "program": "our DFT code", "known_error": "In our tests on 61 crystals, our DFT code and VASP agreed within 0.05 eV on a centre and 1 point on a share nine times in ten, but another choice of orbitals often changes a share by 10 to 60% of itself, and typically moves a centre by 0.1 eV, or by 0.3 for an early metal's d and 0.7 for a metal's p."}, "notes": ["Our DFT code projects the states on free atoms' orbitals, made orthogonal by Löwdin's method, and our own script averages over energy, so counts and shares are approximate.", "A shell's centre is the mean energy of the middle 80% of its filled states, over all its element's atoms, and its marks are the means around their 10% and 90% points. Its count includes its share of the bonds, so a formally empty shell has one too.", "Energies are from the valence-band top, and states are counted down to −17 eV. A shell may have gaps between its marks, so its centre is a mean and needn't be a level. Weight in a distant band can pull a mark far out, and the centre too.", "The shares of the highest filled and the lowest empty state are means over any states that are degenerate with them. Those within 0.3 eV can differ, since a flatter band nearby can outweigh that state.", "The rest of the states lies in shells that aren't named, such as most elements' outer s, or in no orbital, as between the atoms. Most metals' empty p shells aren't projected on, so their neighbours' counts and shares take in part of that weight.", "The d shell of Y is wide enough to take in part of the neighbours' states, so its weight in the filled states can be too high.", "These states are calculated without spin–orbit coupling, which would split Sb 5p and Te 5p.", "The remaining notes are on the crystal's structure and ground state.", "The gap in r²SCAN+rVV10 is typically 20 to 30% too narrow, by our tests."], "values": {"filled_shells": {"Y 4d": {"electrons_per_atom": 1.8, "centre_eV": null, "lower_mark_eV": null, "upper_mark_eV": -1.0}, "Sb 5s": {"electrons_per_atom": 2.0, "centre_eV": -8.46, "lower_mark_eV": -11.9, "upper_mark_eV": -1.0}, "Sb 5p": {"electrons_per_atom": 2.6, "centre_eV": null, "lower_mark_eV": null, "upper_mark_eV": -2.1}, "Te 5s": {"electrons_per_atom": 1.8, "centre_eV": -10.55, "lower_mark_eV": -11.4, "upper_mark_eV": -8.4}, "Te 5p": {"electrons_per_atom": 4.7, "centre_eV": -1.97, "lower_mark_eV": -3.7, "upper_mark_eV": -0.7}}, "shares_within_0.3_eV_of_the_valence_band_top_percent": {"Te 5p": 76, "Sb 5s": 15, "Y 4d": 6, "Sb 5p": 1, "the rest": 2}, "shares_within_0.3_eV_of_the_conduction_band_bottom_percent": {"Sb 5p": 54, "Te 5p": 16, "Te 5s": 10, "Y 4d": 3, "the rest": 17}, "shares_of_the_highest_filled_state_percent": {"Te 5p": 83, "Sb 5s": 15, "the rest": 2}, "shares_of_the_lowest_empty_state_percent": {"Sb 5p": 58, "Te 5s": 13, "Te 5p": 9, "Y 4d": 2, "the rest": 18}}, "structure": {"cell": {"a": 7.655, "b": 4.392, "c": 7.835, "beta": 108.76}, "sites": [["Na", "1a", 0, 0, 0], ["Na", "1e", 0.5, 0.5, 0], ["Y", "1f", 0, 0.5, 0.5], ["Sb", "1g", 0.5, 0, 0.5], ["Te", "2m", 0.2462, 0, 0.7339], ["Te", "2n", 0.2562, 0.5, 0.2659]], "relaxed_in": "r²SCAN+rVV10", "starting_structure": "a calculated one from the Alexandria database"}, "ground_state": {"method": "r²SCAN+rVV10", "program": "our DFT code", "energy_above_hull_meV_per_atom": 5, "magnetic_order": "none"}, "notes_on_the_results": {"notes": ["Part of Y 4d lies far down, among the s bands, which pull its lower mark down to −9.2 eV, and can pull its centre too, which comes out at −2.64 eV, so neither is given as a value.", "Part of Sb 5p lies far down, among the s bands, which pull its lower mark down to −9.1 eV, and can pull its centre too, which comes out at −3.84 eV, so neither is given as a value."]}, "run_times": {"this_property": ["Our DFT code, r²SCAN+rVV10 single point with density of states (8 atoms, 96 k-points, 832-point k-mesh for the density of states): 16 s on 16 vCPUs (AMD EPYC)."]}}